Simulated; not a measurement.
{"formula": "FeOTe", "space_group": "Pmma", "property": "magnetocrystalline anisotropy and orbital moments", "method": {"name": "r²SCAN with spin–orbit coupling, by second variation with a local stand-in for r²SCAN's exchange–correlation kernel in the spins' response", "program": "dft", "known_error": "On 20 ferromagnetic metals in our tests, given their measured structures and orders, it had the measured easy direction for 15 and the anisotropy constant within a factor of two for 10, but another order can reverse its sign."}, "notes": ["These values belong to the calculated collinear order, which may well not be the real one, and another order would have others.", "The finest k-mesh has 2,016 points, with 116 empty bands and a smearing of 0.1 eV.", "In the calculated order, spins are opposed in all of the Fe–Fe pairs at 2.94 Å and in none at 2.97 Å. The real crystal's pattern can be another.", "The remaining notes are on the crystal's structure and ground state.", "Without a U, r²SCAN+rVV10 can turn an insulating oxide or halide with moments into a metal.", "r²SCAN+rVV10 can give a metal moments that are too large, or that the real one lacks, and can choose the wrong order."], "caution": "Some of these results are doubtful; see the notes after them.", "structure": {"cell": {"a": 4.439, "b": 5.799, "c": 3.898}, "sites": [["Fe", "2e", 0.25, 0, 0.2469], ["O", "2e", 0.25, 0, 0.7474], ["Te", "2f", 0.25, 0.5, 0.2504]], "relaxed_in": "r²SCAN+rVV10", "starting_structure": "a calculated one, made by putting other elements into a structure from the Materials Project or the Crystallography Open Database and relaxing it with the learned potential PET-OMat"}, "values": {"anisotropy_constant_MJ_per_m3": null}, "ground_state": {"method": "r²SCAN+rVV10", "program": "dft", "energy_above_hull_meV_per_atom": 217, "magnetic_order": "antiferromagnetic", "kind_of_order_is_decided_in_this_method": false}, "notes_on_the_results": {"notes": ["None of the figures below is given as a value, since it is an oxide or a halide that comes out as a metal, which is often false and then spoils the anisotropy.", "Spin–orbit coupling is added to the collinear state by second variation. In r²SCAN the spin moments within atomic spheres are Fe ±3.41, O ±0.12 μB.", "The easiest direction comes out as c. Spins along a cost 0.43 meV per magnetic atom more, and along b, the hardest, 1.14. The barrier between the first two is K = 1.36 MJ/m³, to within about 0.04 from the k-points and their smearing.", "Orbital moments within atomic spheres, in second variation, with the spins along c and then along a, and positive where parallel to the atom's spin: Fe 0.067 and 0.041 μB.", "The remaining notes are on the crystal's structure and ground state.", "The crystal's structure is within 0.1 Å of space group Cmmm.", "The crystal's relaxation began in space group P4/nmm with 6 atoms in the primitive cell, and didn't keep that symmetry.", "Another structure of this formula, one from Alexandria in space group Pm, lies 73 meV per atom below the crystal.", "Against the structure on which the magnetic orders were first compared, the lowest one's relaxation strains the crystal by up to 7.1%.", "The magnetic order is in doubt, since the runs that ranked the orders may have filled the orbitals differently."]}, "run_times": {"this_property": ["r²SCAN single point with force-theorem magnetic anisotropy, 2 runs (12 atoms, 252 k-points, spin-polarised): 51 s and 3.8 min (2,016-point k-mesh for the non-self-consistent bands) on 16 vCPUs (AMD EPYC).", "pymatgen, Ewald sums of magnetic dipoles: 1 s on 4 vCPUs (Intel Xeon).", "Together these used 74 vCPU-minutes."]}}